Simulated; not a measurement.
{"formula": "C", "space_group": "P6_3/mmc", "property": "optical response and colour of a metal", "method": {"name": "r²SCAN+rVV10", "program": "dft", "known_error": "In our tests on 21 metals, its reflectance near 633 nm missed the measured one by 4 percentage points in the median, but by 19 to 28 in copper, TiN and AuAl₂, and in an earlier test by 38 in VN."}, "notes": ["The spectrum is that of independent particles, without local fields or spin–orbit coupling. The free electrons' damping isn't calculated, but taken as 0.1 eV. The transitions between bands are smeared by 0.1 eV, and their lifetimes, which would smooth peaks and dips, are left out.", "A reflectance is a flat surface's at normal incidence, and the colour is that of its mirror reflection in daylight. They and ε are means over polarisations. The film is free-standing and has that mean ε, and the sunlight is AM1.5G. The sphere is far smaller than the wavelength, and a value for a range is a mean over photon energy. The dip is the lowest clear local minimum from 390 to 750 nm, and its place is only rough.", "Local fields would change ε most for light polarised perpendicular to its layers.", "The remaining notes are on the crystal's structure and ground state.", "A crystal with this formula and space group has been made, but this one began from another, predicted structure, and needn't have the same arrangement of atoms."], "caution": "Some of these results are doubtful; see the notes after them.", "values": {"unscreened_plasma_energy_of_free_electrons_eV": null, "polarisation_of_plasmon_and_onset": "none, as they are those of the mean ε", "lowest_plasmon_eV": null, "interband_onset_eV": null, "reflectance_percent": {"450 nm": 23, "550 nm": 23, "633 nm": 24, "650 nm": 24}, "permittivity_at_633_nm": {"ε1": 4.6, "ε2": 5.7}, "dip_in_reflectance": {"wavelength_nm": 460, "reflectance_percent": 23}, "interband_ε2": {"0.5 eV": 15, "0.75 eV": 14, "1 eV": 9.2, "1.25 eV": 7.5, "1.5 eV": 6.7, "2 eV": 5.6, "3 eV": 5.2, "5 eV": 3.5}, "colour_CIELAB": {"L*": 56, "a*": 1, "b*": 1, "C*": 1}, "sunlight_absorbed_by_an_opaque_piece_percent": 73, "daylight_through_a_10_nm_film_percent": 58, "width_of_hyperbolic_range_eV": 0.0, "absorption_of_a_small_sphere_in_water_um2_per_um3": {"400 to 700 nm": 10, "700 to 1350 nm": 5.8}, "mean_interband_ε2_from_800_to_2500_nm": 10}, "structure": {"cell": {"a": 2.455, "c": 20.453}, "sites": [["C", "2b", 0, 0, 0.25], ["C", "2c", "1/3", "2/3", 0.25], ["C", "4f", "1/3", "2/3", 0.0867], ["C", "4f", "1/3", "2/3", 0.5867]], "relaxed_in": "r²SCAN+rVV10", "starting_structure": "a calculated one from the Alexandria database"}, "ground_state": {"method": "r²SCAN+rVV10", "program": "dft", "energy_above_hull_meV_per_atom": 4, "magnetic_order": "none"}, "notes_on_the_results": {"notes": ["In this method it is a semimetal, whose few free carriers depend on how the Fermi level is smeared. Their plasma energy comes out about 1.0 eV (1.3 across c and 0.1 along c), which is too rough to count as a value, and the plasmon gets none either.", "Up to 8 eV, the mean ε₂ of the transitions between bands has a local peak of 11 at 4.3 eV. It is already over 1 at 0.3 eV, the lowest energy that is looked at, so no onset is given.", "At 633 nm, by axis, ε is 5.4 + 8.4i across c and 2.9 + 0.31i along c. Depending on the polarisation, it reflects 33% across c and 7% along c, a contrast of 26 points.", "The absorption of a small sphere of it in water has no strong, clear peak between 0.5 and 5 eV, but rises to 69 μm² per μm³ by 5 eV. The sphere's plasmon needs ε₁ near −3.5 and a small ε₂.", "From 4.35 eV to 7.07 eV, ε₁ is negative for one polarisation and positive for another. But to count as hyperbolic it has to be larger in size than ε₂ in both, and no such range is 0.05 eV wide. Within that stretch it comes nearest at 5.56 eV, where ε is −2.7 + 2.8i across c and 2.8 + 0.15i along c.", "The remaining notes are on the crystal's structure and ground state.", "The crystal's relaxation moved far from the starting structure.", "The ground state's bands, in r²SCAN+rVV10, touch or overlap only slightly, and that functional can close a real gap.", "r²SCAN+rVV10 puts another form of this element lower, and its energy above the hull is measured from that."]}, "run_times": {"this_property": ["r²SCAN+rVV10 single point with independent-particle optics (12 atoms, 392 k-points, 38 empty bands): 8.9 min on 4 vCPUs (AMD EPYC)."]}}